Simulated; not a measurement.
{"formula": "Fe6Pd12Cu", "space_group": "R-3", "property": "magnetic ground state among collinear orders", "method": {"name": "r²SCAN", "program": "dft", "known_error": "On metals of V to Ni other than oxides and halides in our tests, it told rightly whether a magnet has a net moment or is an antiferromagnet in 82 of 96, made strong magnets' net moments 14% too large on average, and gave moments to 13 of 22 that have no magnetic order. Its competing phases and elements may have used any of our builds. Put on one zero, their energies agreed within 0.13 meV per atom in nine of ten, but about one magnetic run in fifty ended in another state."}, "notes": ["The moments are spins alone, and a site's is that within a sphere whose radius is about 0.4 of its atom's shortest bond.", "A label such as Pd1 counts that element's sites, in the structure's order.", "Moments that are too large can reverse the polarisation's sign, as they do in iron.", "r²SCAN puts the magnetic metals Cr, Fe and Co too low in energy beside many of their compounds, so one that has been made can seem unstable, most of all where that element is among its competing phases.", "In our tests r²SCAN made most magnetic metals' net moments too large, a few by over half. A weak moment can be several times too large, and even a large one may not be real."], "caution": "Some of these results are doubtful; see the notes after them.", "structure": {"cell": {"a": 11.82, "c": 6.638}, "sites": [["Fe", "18f", 0.0291, 0.2758, 0.3384], ["Pd", "18f", 0.0089, 0.1398, 0.6649], ["Pd", "18f", 0.0664, 0.5598, 0.671], ["Cu", "3a", 0, 0, 0]], "relaxed_in": "r²SCAN", "starting_structure": "a calculated one from the Alexandria database"}, "values": {"magnetic_order": "ferromagnetic", "kind_of_order_is_decided_in_this_method": true, "net_moment_μB_per_formula_unit": 23.16, "magnetisation_T": 1.01, "site_moments_μB": {"Fe": 3.37, "Pd1": 0.31, "Pd2": 0.32}, "spin_polarisation_at_fermi_level_percent": -54, "list_of_orders": [{"order": "parallel spins", "energy_meV_per_magnetic_atom": 0}, {"order": "spins opposed in 1/3 of the Fe–Fe pairs at 2.71 Å and 1/3 at 2.83 Å", "energy_meV_per_magnetic_atom": 80}, {"order": "spins opposed in 1/3 of the Fe–Fe pairs at 2.71 Å and none at 2.83 Å", "energy_meV_per_magnetic_atom": 92}, {"order": "spins opposed in 1/6 of the Fe–Fe pairs at 2.71 Å and 1/3 at 2.83 Å", "energy_meV_per_magnetic_atom": 95}, {"order": "spins opposed in all of the Fe–Fe pairs at 2.71 Å and all at 2.83 Å", "energy_meV_per_magnetic_atom": 142}]}, "ground_state": {"method": "r²SCAN", "program": "dft", "energy_above_hull_meV_per_atom": 47}, "notes_on_the_results": {"notes": ["By their coarse meshes of k-points, the list's energies can be several meV off.", "The polarisation is averaged over about 0.1 eV, and is negative since it favours the minority spin.", "This is the lowest state found from 12 collinear starts. The list's distances and energies, per Fe, are from rougher runs with fewer k-points, on the structure relaxed from parallel spins. With the two compared states relaxed and with the full k-points, the best other state lies 60 meV per Fe higher. The list leaves out further states, from +119 up.", "The best other state, which lay at +80 meV per Fe in the rougher runs, has relaxed into a structure that differs from the ground state's by a strain of up to 1.6% and shifts of up to 0.10 Å. A start with parallel spins that is relaxed from there reaches no clearly lower form."]}}